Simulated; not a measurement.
{"formula": "Bi5Ir2O12", "space_group": "C2/m", "property": "lattice thermal conductivity", "of": {"temperature_K": 300}, "method": {"name": "harmonic phonons by finite displacements in r²SCAN", "program": "Our DFT code for the forces and phonopy 4.13 for the interpolation, with our own scripts for the force constants and sums", "known_error": "In our tests of r²SCAN, 11 of 136 crystals with a measured structure had an imaginary mode, and in 7 crystals whose lowest mode was at 20i to 73i cm⁻¹, VASP's lay within 9 cm⁻¹ of it."}, "notes": ["Its magnetic state has less symmetry than its space group, as has any distortion that comes with it, which can split modes, and where it makes two kinds of one named point, the softer is listed.", "The electrons are smeared by 0.15 eV, which weakens any anomaly that comes from the Fermi surface.", "The k-points can move a metal's low modes far: in our tests a denser mesh raised one by half in one metal, and made a large imaginary one real in another.", "The spectrum is that of this magnetic state, and weak moments that the real metal lacks could hide an instability.", "Wavevectors q are in the reciprocal axes of the conventional cell.", "The vibrations are calculated without spin–orbit coupling, which can shift them with such heavy atoms.", "The remaining notes are on the crystal's structure and ground state.", "Without a U, r²SCAN can turn an insulating oxide or halide with moments into a metal.", "r²SCAN can give a metal moments that are too large, or that the real one lacks, and can choose the wrong order."], "caution": "Some of these results are doubtful; see the notes after them.", "structure": {"cell": {"a": 12.684, "b": 6.152, "c": 7.361, "beta": 106.81}, "sites": [["Bi", "2a", 0, 0, 0], ["Bi", "4i", 0.3014, 0, 0.1448], ["Bi", "4i", 0.3042, 0, 0.6654], ["Ir", "4h", 0, 0.2477, 0.5], ["O", "4i", 0.0021, 0, 0.3296], ["O", "4i", 0.4967, 0, 0.675], ["O", "8j", 0.1533, 0.2459, 0.0842], ["O", "8j", 0.1617, 0.2646, 0.5853]], "relaxed_in": "r²SCAN", "starting_structure": "a calculated one from the Alexandria database"}, "values": {"conductivity_W_per_m_K": null}, "ground_state": {"method": "r²SCAN", "program": "our DFT code", "energy_above_hull_meV_per_atom": 47, "magnetic_order": "antiferromagnetic"}, "notes_on_the_results": {"notes": ["No conductivity was calculated, since the Boltzmann equation needs every phonon to be real.", "The imaginary modes weren't calculated again with more k-points, although too few can make one where the bands are steep.", "There are imaginary modes at 8 of the 8 wavevectors that were calculated. The lowest calculated mode is 73i cm⁻¹ at q = (1/2, 1/2, 1/2). It has 63% of its kinetic energy on O and 32% on Bi. O moves furthest. So in r²SCAN the crystal would distort at 0 K, but that functional can invent such a mode in a magnetic metal. In our test it gave a stable ferromagnet (hcp Co) a mode of about 250i cm⁻¹ in two codes, where PBEsol has a real one at 266 cm⁻¹.", "The remaining notes are on the crystal's structure and ground state.", "Spin–orbit coupling takes the ground state's density of states at the Fermi level from 0.24 to 0.31 per eV per atom.", "The moments vanish in a run with spin–orbit coupling, so the magnetic order that is given may exist only without it."]}, "run_times": {"this_property": ["Our DFT code, r²SCAN single point, 271 runs (spin-polarised): from 71 s (38 atoms, 96 k-points) to 11 min (76 atoms, 48 k-points) on 16 vCPUs, summing to 18 h.", "phonopy, phonon spectrum and thermal properties from given force constants (19 atoms): 3 s on 4 vCPUs (AMD EPYC).", "phonopy, phonon density of states from given force constants (19 atoms): 2 s on 4 vCPUs (AMD EPYC).", "Together these used 290 vCPU-hours."]}}